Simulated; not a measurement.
{"formula": "NbRhCuIn", "space_group": "F-43m", "property": "relaxed structure and formation energy", "method": {"name": "r²SCAN", "program": "dft", "known_error": "On alloys and other crystals with few anions or none in our tests, it missed measured formation enthalpies by 0.05 eV per atom and volumes by 1.5% on average. Its competing phases and elements may have used any of our builds. Put on one zero, their energies agreed within 0.13 meV per atom in nine of ten, but about one magnetic run in fifty ended in another state."}, "notes": ["A learned potential took the relaxation's first steps, and DFT finished it. No distortion of lower symmetry was looked for, except any that an order of spins or orbitals brings, so the crystal may be unstable against one.", "The hull is built from a list of measured and predicted phases of these elements, in the same method. Most of those were relaxed by a learned potential and then loosely by DFT, which in a few left the potential's cell as it was.", "In our tests the cohesive energies of 22 transition metals missed by 0.4 eV per atom on average, and a compound carries its elements' errors in proportion.", "The formation energy is relative to bcc Nb, fcc Rh, fcc Cu and tetragonal In.", "Our list of phases has no other structure of this formula, so none was compared.", "In an intermetallic compound, boride, carbide or silicide of a transition metal, the gap in r²SCAN can be too wide as well as too narrow."], "caution": "Some of these results are doubtful; see the notes after them.", "values": {"formation_energy_eV_per_atom": -0.273, "energy_above_hull_meV_per_atom": 35, "cohesive_energy_eV_per_atom": 4.81, "band_gap_eV": 0.07, "gap_is_direct": false, "least_direct_gap_eV": 0.85, "density_g_per_cm3": 9.84, "volume_Å3_per_atom": 15.78, "magnetic_order": "none", "dimensions_of_bonding": 3, "is_polar": false, "nearest_neighbours_Å": {"Nb–Cu": 2.74, "Nb–Rh": 2.74, "Rh–In": 2.74}, "neighbours": {"Nb": "4 Rh at 2.74 Å, 4 Cu at 2.74 Å and 6 In at 3.16 Å", "Rh": "4 In at 2.74 Å, 4 Nb at 2.74 Å and 6 Cu at 3.16 Å", "Cu": "4 Nb at 2.74 Å, 4 In at 2.74 Å and 6 Rh at 3.16 Å", "In": "4 Rh at 2.74 Å, 4 Cu at 2.74 Å and 6 Nb at 3.16 Å"}, "lowest_mixture_of_other_formulas": [{"formula": "RhIn3", "space_group": "P4_2/mnm", "share_of_atoms": 0.25, "formation_energy_eV_per_atom": -0.392, "structure_is_from": "the Materials Project"}, {"formula": "Nb3Rh", "space_group": "Pm-3n", "share_of_atoms": 0.25, "formation_energy_eV_per_atom": -0.315, "structure_is_from": "the Materials Project"}, {"formula": "Rh2NbIn", "space_group": "I4/mmm", "share_of_atoms": 0.25, "formation_energy_eV_per_atom": -0.525, "structure_is_from": "OQMD"}, {"formula": "Cu", "share_of_atoms": 0.25}], "energy_above_that_mixture_meV_per_atom": 35}, "structure": {"cell": {"a": 6.321}, "sites": [["Nb", "4a", 0, 0, 0], ["Rh", "4c", 0.25, 0.25, 0.25], ["Cu", "4d", 0.75, 0.75, 0.75], ["In", "4b", 0.5, 0.5, 0.5]], "relaxed_in": "r²SCAN", "before_relaxation": {"source": "a calculated one from the Open Quantum Materials Database", "space_group": "F-43m", "cell": {"a": 6.374}, "sites": [["Nb", "4a", 0, 0, 0], ["Rh", "4c", 0.25, 0.25, 0.25], ["Cu", "4d", 0.75, 0.75, 0.75], ["In", "4b", 0.5, 0.5, 0.5]]}}, "notes_on_the_results": {"notes": ["With a gap as narrow as this crystal's, r²SCAN can put the wrong valley lowest, as it does in Ge.", "No moments survive from a start with parallel spins.", "The band gap is indirect, from a point near k = (0.41, 0.41, 0.02) to X. The least direct gap lies at a point near k = (0.97, 0.19, 0.19). Here k is in the reciprocal axes of the conventional cell."]}, "run_times": {"relaxation_and_ground_state": ["The learned potential PET-MAD, first guess at the structure, which DFT may not use (4 atoms): 14 s on 4 vCPUs (Intel Xeon).", "r²SCAN single point, 5 runs (4 atoms): from 4 s (6×6×6 k-mesh, spin-polarised, light settings) to 7 s (864 k-points) on 4 vCPUs (AMD EPYC), summing to 26 s.", "r²SCAN relaxation (4 atoms, 7×7×7 k-mesh, 4 steps): 8 s on 4 vCPUs (AMD EPYC).", "r²SCAN single point with band energies, 3 runs (4 atoms, 7×7×7 k-mesh): from 5 s (bands at 24 k-points) to 6 s (bands at 11 k-points) on 4 vCPUs (AMD EPYC), summing to 17 s.", "Together these used 4.3 vCPU-minutes."]}}